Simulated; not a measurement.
{"formula": "Ba4Ru3O10", "space_group": "Cmce", "property": "surface energy and band edges", "of": {"face": "(0 2 1)", "terminations": ["Ru, with Ba at 0.40 Å beneath it as cut", "Ba, with BaO at 0.11 Å beneath it as cut"]}, "method": {"name": "r²SCAN on a slab", "program": "dft", "known_error": "Magnets with a gap are untested, and on ten faces of other crystals ionisation energies were on average 0.8 eV too low in r²SCAN and 0.4 eV off in HSE06, and up to 1.7 and 1.1 too low."}, "notes": ["The slab was started in the crystal's magnetic order, and no other was tried at the face.", "The moments are sizes, for each element's outermost atoms, however deep those lie. Each is within a sphere whose radius is about 0.4 of its atom's shortest bond, so a change in that bond at the face changes the value by that alone.", "The cut breaks 18.8 Ba–O (2.61 to 2.95 Å), 3.5 Ru–O (2.04 to 2.06 Å) and 1.2 Ru–Ru (2.55 Å) bonds per nm², for the two new faces together.", "The slab's two sides differ, so its energy and stress are their means, and any pair of numbers is in the order of the terminations.", "The slab's atoms weren't shaken in DFT, so any distortion that orders the orbitals at the face may have been missed. In our tests with a U on six faces whose ions have a choice of orbitals, shaking lowered two surface energies, by 12 and 23%.", "The slab is bare and stoichiometric. A learned potential (PET-OMat) chose its cut and starting positions, from which r²SCAN relaxed it, with its middle held. A reconstruction may have been missed.", "The remaining notes are on the crystal's structure and ground state.", "r²SCAN can choose the wrong magnetic order, or give one to a crystal that really has none."], "caution": "Some of these results are doubtful; see the notes after them.", "values": {"mean_surface_energy_J_per_m2": 0.93, "ionisation_energy_eV": [3.57, 2.6], "electron_affinity_eV": [3.13, 2.16], "mean_tensile_surface_stress_averaged_over_directions_N_per_m": 0.7, "outer_atoms_move_out_from_slab_middle_A": [{"Ru": -0.13}, {"Ba": -0.21}], "moment_within_spheres_of_topmost_atoms_μB": [{"Ru": 0.41}, {"Ru": 1.26}], "their_moment_within_spheres_in_the_crystal_μB": [{"Ru": 0.0}, {"Ru": 1.08}]}, "structure": {"cell": {"a": 5.779, "b": 13.271, "c": 13.104}, "sites": [["Ba", "8f", 0, 0.0352, 0.3619], ["Ba", "8f", 0, 0.2385, 0.111], ["Ru", "4a", 0, 0, 0], ["Ru", "8f", 0, 0.1241, 0.8509], ["O", "8e", 0.25, 0.3776, 0.25], ["O", "8f", 0, 0.0338, 0.1533], ["O", "8f", 0, 0.2319, 0.3537], ["O", "16g", 0.2295, 0.1114, 0.9638]], "relaxed_in": "r²SCAN", "starting_structure": "a calculated one from the Materials Project", "slab": {"atoms": 102, "thickness_A": 17.8, "surface_cell": {"a": 5.78, "b": 14.97, "gamma": 78.9}}}, "ground_state": {"method": "r²SCAN", "program": "dft", "energy_above_hull_meV_per_atom": 0, "magnetic_order": "antiferromagnetic"}, "notes_on_the_results": {"notes": ["Relaxing moves O atoms by up to 2.2 Å, so the values are of a face that has rearranged, and may no longer end as it was cut.", "A calculation of the band edges in HSE06 failed, since the slab's spins changed in one of its runs.", "The remaining notes are on the crystal's structure and ground state.", "Without a U, the gap in r²SCAN of a compound with moments on an open d shell can be several times too narrow.", "The ground state leaves out spin–orbit coupling, which is strong on Ru, and can change or remove the moments, and with them the order and any gap."]}, "run_times": {"this_property": ["The learned potential PET-OMat, first guess at the structure, which DFT may not use (34 atoms): 13 s on 4 vCPUs (AMD EPYC).", "The learned potential PET-OMat, screening and relaxations of candidate slabs, 4 runs: from 61 s (at most 96 atoms, 1 face) to 5.8 min (at most 200 atoms, 10 faces) on 16 vCPUs, summing to 11 min.", "r²SCAN relaxation in a fixed cell, 5 runs (spin-polarised, cell with vacuum): from 11 min (34 atoms, 16 k-points, 8 steps) to 83 min (102 atoms, 8 k-points, 10 steps) on 16 vCPUs (AMD EPYC), summing to 3.5 h.", "r²SCAN relaxation in a fixed cell (68 atoms, 8 k-points, spin-polarised, cell with vacuum, 12 steps): 1.8 h on 32 vCPUs (AMD EPYC).", "r²SCAN single point, 12 runs (spin-polarised): from 82 s (34 atoms, 9 k-points, cell with vacuum) to 22 min (102 atoms, 10 k-points, cell with vacuum) on 16 vCPUs, summing to 81 min.", "r²SCAN single point (102 atoms, 10 k-points, spin-polarised, cell with vacuum): 2.0 h on 32 vCPUs (Intel Xeon).", "r²SCAN single point with band energies, 5 runs (spin-polarised): from 33 s (34 atoms, 24 k-points, bands at 1 k-point) to 46 min (102 atoms, 10 k-points, bands at 22 k-points, cell with vacuum) on 16 vCPUs, summing to 1.7 h.", "HSE06 single point with band energies (34 atoms, 24 k-points, bands at 4 k-points, spin-polarised): 11 min on 32 vCPUs (Intel Xeon).", "HSE06 single point, 2 runs (68 atoms, 6 k-points, spin-polarised, cell with vacuum): 1.9 to 2.2 h each on 32 vCPUs (AMD EPYC).", "HSE06 single point (34 atoms, 9 k-points, spin-polarised, cell with vacuum): 34 min on 16 vCPUs (AMD EPYC).", "r²SCAN single point, with its SCF unconverged (102 atoms, 10 k-points, spin-polarised, cell with vacuum): 58 min on 16 vCPUs (AMD EPYC).", "r²SCAN relaxation in a fixed cell, with its SCF unconverged (68 atoms, 8 k-points, spin-polarised, cell with vacuum): 16 min on 16 vCPUs (AMD EPYC).", "Together these used 395 vCPU-hours.", "These runs were for 3 cuts of its faces together."]}}